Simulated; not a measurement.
{"formula": "Ba2Cu2Cd2S5", "space_group": "C2/m", "property": "point defect", "of": {"defect": "S vacancy", "site": ["S", "2a", 0, 0, 0]}, "method": {"name": "r²SCAN supercell at one k-point, searched from several starting structures in PBEsol, corrected for its size, and set against HSE06's band edges", "program": "VASP 6.6.1, with our DFT code for the band edges and the permittivity, and pydefect 0.10.1 for the correction", "known_error": "Seven anion vacancies' levels were 0.6 eV from measured ones on average; formation energies were 0.5 eV off for Schottky and Frenkel pairs, nearly all in halides, and a like calculation of neutral oxygen vacancies was 0.8 eV off."}, "notes": ["The remaining notes are on the crystal's structure and ground state.", "r²SCAN puts Cu's and Ag's filled d levels too high, so such a compound's gap is typically 0.6 to 1.1 eV too narrow, and can close."], "caution": "Some of these results are doubtful; see the notes after them.", "values": {"host_band_gap_eV": 2.19, "stable_charges": [2, 0, -1], "further_charges_may_be_stable": true, "transition_levels": [{"charges": "+2/0", "above_valence_band_eV": 0.93, "below_conduction_band_eV": 1.26}, {"charges": "0/-1", "above_valence_band_eV": 2.13, "below_conduction_band_eV": 0.06}], "formation_energy_with_fermi_level_at_valence_band_top_eV": {"+2": 0.35, "+1": 1.55, "0": 2.21, "-1": 4.35, "-2": 6.64}, "formation_energy_with_fermi_level_in_mid_gap_eV": 2.21, "growth_for_these_energies": {"favours_the_defect": "most", "chemical_potentials_from_elements_at_0_K_eV": {"S": -0.72}, "in_equilibrium_with": ["the phases into which the crystal would decompose, in its place", "elemental Cu", "solid CdS from the Materials Project", "solid Ba₂CdS₃ from the Materials Project", "solid BaCu₃S₃ from Alexandria"]}, "unpaired_electrons": {"+2": 0, "0": 0, "-1": 1}, "capture_of_a_carrier": {"charge_before": 1, "captures": "hole", "zero_phonon_line_eV": 1.19, "relaxation_energy_eV": 1.0, "mean_phonon_energy_meV": 10, "huang_rhys_factor": 99.0, "classical_barrier_to_nonradiative_capture_eV": 0.01, "emission_peak_if_radiative_eV": null, "emission_width_at_300_K_eV": null}}, "structure": {"cell": {"a": 14.717, "b": 4.102, "c": 9.204, "beta": 113.58}, "sites": [["Ba", "4i", 0.3298, 0, 0.8038], ["Cu", "4i", 0.3759, 0, 0.4533], ["Cd", "4i", 0.0503, 0, 0.7572], ["S", "2a", 0, 0, 0], ["S", "4i", 0.1285, 0, 0.4409], ["S", "4i", 0.3369, 0, 0.1852]], "relaxed_in": "r²SCAN", "starting_structure": "a calculated one from the Open Quantum Materials Database"}, "ground_state": {"method": "r²SCAN", "program": "our DFT code", "energy_above_hull_meV_per_atom": 9, "magnetic_order": "none"}, "notes_on_the_results": {"notes": ["Charges from +2 to −2 were calculated, in a supercell of 55 atoms whose images lie 10.1 Å apart. There, at one mean-value k-point, away from Γ, VASP relaxed 13 defect structures with PBEsol, and then, with r²SCAN, the best at each charge that the defect held. A relaxation stops, often at its first step in the second functional, once it is predicted to gain under 4 meV more in the first or 8 meV in the second, and that gain is counted. One that runs out of steps may have up to 50 meV left. The size correction (after Kumagai and Oba) uses a static permittivity of 11.6 to 19.9 by axis. Of three sites it is on the one that is lowest at a charge of +2, by 0.75 and 0.89 eV in PBEsol. Its other charges were started only there, and on another site its levels may differ.", "Aligned by the mean electrostatic potential, HSE06's valence-band top lies 0.61 eV below r²SCAN's, and its conduction-band bottom 0.09 eV above r²SCAN's, whose gap is 1.49 eV with the supercell's settings. Unless it is said below, a deep level stays put while those edges move, so its depth changes by that edge's shift.", "The level (+2/0) takes more than one electron at once (negative U), and there the charge +1 lies 0.26 eV higher.", "At a charge of +2, its 2 nearest Cd (at first 2.62 Å away) move about 0.7 Å outwards, and its 4 nearest Ba (at first 3.18 Å away) move about 0.15 Å outwards. At a charge of 0, one Cd atom nearby moves 1.0 Å towards the site, and then has 3 S at 2.65 to 2.70 Å, while one other Cd atom moves 1.0 Å towards the site. At a charge of −1, with one unpaired electron and 44% of the atoms' spin on two Cd, its 2 nearest Cd (at first 2.62 Å away) move about 0.9 Å inwards, and its 4 nearest Ba (at first 3.18 Å away) move about 0.05 Å outwards.", "These energies put the crystal 9 meV per atom above its competing phases of other formulas, which is within the functional's error, so it is taken as level with them, which narrows the chemical potentials' range or fixes them.", "At a charge of +1 the defect can capture a hole from the valence-band top, which frees 1.19 eV. The atoms then move, by 13.2 amu^½ Å in mass-weighted distance, and give 1.00 eV to phonons, so the emission peaks at 0.20 eV. Of that relaxation, 0.12 eV is the correction for the cell's size, mostly for the ions' polarisation beyond it. The motion and its forces are only those within the cell. By the forces that set off that motion, the phonons' mean energy is 10 meV, and so the Huang–Rhys factor is 99. That makes the band 0.24 eV wide at half its height in the cold, and 0.54 eV at 300 K. The two states' parabolas cross 0.01 eV up, which is the classical barrier to capture without light. Any error in HSE06's gap passes into these energies. This capture is at the level (+2/+1), 1.19 eV above the valence-band top and 1.00 eV below the conduction-band bottom. That isn't among the levels above, since the state at a charge of +1 misses being stable by 0.26 eV where it comes nearest. In that state, with one unpaired electron and 44% of the atoms' spin on one Cd and one S, its 2 nearest Cd (at first 2.62 Å away) move by up to 0.6 Å outwards and 0.5 Å inwards, and its 4 nearest Ba (at first 3.18 Å away) move about 0.1 Å outwards. Stiff modes rule the phonons' mean energy, so the Huang–Rhys factor is a lower bound. By these energies so much of what the capture frees goes to phonons that it would hardly give light, so its peak and width are only for information. In our tests in GaN, this method's emission peaks were 0.15 to 0.9 eV too low.", "A separate search, for the crystal's doping limits, found this defect lower, with a formation energy at the valence-band top of 4.12 eV at a charge of −1, 5.83 eV at −2 and 8.39 eV at −3, though perhaps on another site. So a stable charge or a level may be missing or wrong here.", "At a charge of −2, where it isn't stable, the last carriers may be the band's own, which only so small a cell holds near the defect. The level (0/−1) lies inside r²SCAN's own conduction band, and would leave the gap if it moved with that edge to HSE06's. The level (0/−1) lies so near the conduction-band bottom that the charge −1 may not be stable. Only the nearest neighbours are listed, so longer bonds may be left out."]}, "run_times": {"this_property": ["Our DFT code, r²SCAN single point (11 atoms, 36 k-points): 12 s on 4 vCPUs (Intel Xeon).", "Our DFT code, HSE06 single point with band energies (11 atoms, 60 k-points, bands at 5 k-points): 3.1 min on 16 vCPUs (Intel Xeon).", "Our DFT code, r²SCAN single point with band energies (11 atoms, 108 k-points, bands at 4 k-points): 21 s on 4 vCPUs (Intel Xeon).", "Our DFT code, r²SCAN DFPT Γ-point phonons, permittivity and Born charges with their ground state (11 atoms, 108 k-points, further k-points of its own for the field's response): 80 s on 16 vCPUs (AMD EPYC).", "pydefect, finite-size charge corrections, 17 runs: 2 to 3 s each on 4 vCPUs, summing to 39 s.", "Its runs, timed or not, include those on the perfect crystal, and any on an element, but not those behind its hull of competing phases."]}}